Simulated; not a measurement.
{"title": "On ZnF₂(110), one Zn atom takes 1 H in exchange for the surface's halide", "sort": "ligand exchange", "process": "A model of a step in thermal atomic layer etching. Materials and reagents are varied systematically, so this pair needn't be a known or workable etch.", "surface": "ZnF₂(110). The reacting atom is one of the top Zn atoms, chosen for its low coordination. It starts with 5 F as neighbours, of which no F is terminal.", "notation": "Each energy is that of its equation's right side less the left, so it's negative where energy is released. What isn't in square brackets is a gas.", "series": [{"series": "On fluorides and fluorinated surfaces, a metal atom takes 1 H in exchange for the surface's halide", "what_changes": "the surface", "here": "ZnF₂(110)"}, {"series": "On the (110) face of a rutile difluoride, a metal atom takes 1 H in exchange for the surface's halide", "what_changes": "the compound", "here": "ZnF₂"}, {"series": "On ZnF₂(110), one Zn atom takes 1 of an anionic ligand in exchange for the surface's halide", "what_changes": "the ligand", "here": "H"}, {"series": "On ZnF₂(110), one Zn atom takes one H after another", "what_changes": "their number", "here": 1}], "method": {"slab": "The slab was cut from the crystal, at r²SCAN+rVV10's lattice, as a stoichiometric and nonpolar one whose ending the learned potential PET-MAD chose. Both its sides were relaxed in r²SCAN+rVV10 before its lowest atoms were held. For this record DFT relaxed all but the 40 held atoms of the slab's 144 (Zn₄₈F₉₆), in a periodic cell of 13.24 by 14.13 Å at 62° (1.65 nm²) that is 30 Å high.", "dft": "Plane-wave PAW DFT in our DFT code, with a cutoff of 570 eV (around which the plane waves fade out), the Γ point alone, Gaussian smearing of 0.02 eV and a dipole correction. Each gas is one molecule in a box, at the same cutoff. Structures were converged on r²SCAN+rVV10's own forces, to 0.03 eV/Å unless a doubt says otherwise, by our optimiser, in which a learned potential only chooses the next point. Each energy is then a single point with a search for lower electronic states, magnetic ones included. The values in HSE06-D3(BJ), rev-vdW-DF2, RPBE and ωB97M-V are such single points on r²SCAN+rVV10's structures, and not those methods' own minima or saddles. RPBE has no dispersion term, so can put a state that dispersion binds, as it does a large adsorbed molecule, far too high.", "search": "Each changed surface was searched with the potential PET-MAD-S 1.6, learned from r²SCAN without spin, with D3(BJ) added, in 144 to 624 relaxations from random starts, short hot dynamics, ligands placed anew and hops of anions. Only forms in which every ligand is whole and bonded to the reacting atom, and no other metal atom has moved by over 1.6 Å, were counted. Those counts include a deeper search, from new starts and with more moves of anions, for the surface without its Zn atom and 2 F. The vacancy was also searched without the limit on moves. Molecules' shapes and spins were searched with the learned potential OrbMol-v2. DFT relaxed the lowest one or few of each, and its own lowest is given. A lower form may exist.", "crystal": "The bulk crystal is ZnF₂ in the space group P4_2/mnm, relaxed in r²SCAN+rVV10, with a 5×5×7 mesh of k-points."}, "known_errors": ["This sort missed our check against the temperatures at which chlorosilanes and TiCl₄ begin to etch fluoride powders, which tests only an order. Over 17 cases, the energy of an atom's whole removal from one flat face in r²SCAN+rVV10 put 28 of 38 like pairs (74%) in the measured order, where the mark was 75% and chance gives 50%. Those cases rest on seven slabs, and no other ligand or sort of surface was tested.", "A search with twice the effort and another seed led DFT to a form of one of the changed surfaces over 0.1 eV lower in 11 of 46 repeated cases (by up to 1.33 eV). Those repeats were made without any deeper search. On halides, slabs with 1.5 to 2.1 times the atoms changed 12 cases' energies by 0.076 eV on average (2.1% of their mean size), and by at most 0.22. VASP, on the same structures and where it found the same total moments, changed 26 cases' energies by 0.035 eV on average (1.3% of their mean size), and by at most 0.18. A finer k-mesh changed 24 cases' energies by 0.007 eV on average (0.2% of their mean size), and by at most 0.08.", "With two or more ligands on the atom, one search alone can miss a far lower form. ", "Molecules and crystals passed our check of the changes between like cases, against measured or tabulated enthalpies, which include the vibrations that these energies lack. r²SCAN+rVV10's mean errors, with their shares of the enthalpies' mean size, were 0.17 eV (5%) for 19 sublimations of halides, 0.10 eV (9%) for 13 gaseous dimers and adducts, 0.31 eV (33%) for 9 gas reactions that each exchange two to four F for Cl (half of it from InF₃ alone) and 0.33 eV (35%) for 4 reactions that form gaseous acetylacetonates. In the first two groups its values mostly lie above the enthalpies. On r²SCAN+rVV10's structures the four shares were 4, 8, 50 and 52% in HSE06-D3(BJ); 11, 10, 39 and 46% in rev-vdW-DF2; 43, 42, 41 and 53% in RPBE; 4, 5, 35 and 24% in ωB97M-V.", "Energies are electronic ones, extrapolated to no smearing, with no zero-point, thermal or entropy terms and no spin–orbit coupling. They hold for this slab and coverage, and the slab's size wasn't varied for this case.", "These are differences between minima. No barrier was calculated, nor any decomposition of the ligands, and each gas is the one written molecule, though some would condense or form larger ones."], "values": [{"quantity": "energy to take up the last ligand from its acid", "definition": "[the starting surface] + H₂ → [the surface with 1 H on its Zn atom and 1 F fewer] + HF", "eV": {"r²SCAN+rVV10": 1.38, "HSE06-D3(BJ)": 1.15, "rev-vdW-DF2": 1.16, "RPBE": 0.95, "ωB97M-V": 1.33}, "agreement": "The 4 methods with dispersion agree on the sign, and span 0.23 eV, or 17% of r²SCAN+rVV10's value. RPBE, without dispersion, has the same sign as r²SCAN+rVV10."}, {"quantity": "energy for the atom to leave with its ligands", "definition": "[the surface with 1 H on its Zn atom and 1 F fewer] → [the surface without its Zn atom and 2 F] + ZnHF", "eV": {"r²SCAN+rVV10": 2.9, "HSE06-D3(BJ)": 2.59, "rev-vdW-DF2": 2.15, "RPBE": 1.05, "ωB97M-V": 2.7}, "agreement": "The 4 methods with dispersion agree on the sign, and span 0.75 eV, or 26% of r²SCAN+rVV10's value. RPBE, without dispersion, has the same sign as r²SCAN+rVV10."}, {"quantity": "energy for the atom to leave as its plain halide", "definition": "[the starting surface] → [the surface without its Zn atom and 2 F] + ZnF₂", "eV": {"r²SCAN+rVV10": 4.03, "HSE06-D3(BJ)": 3.59, "rev-vdW-DF2": 3.09, "RPBE": 1.83, "ωB97M-V": 3.85}, "agreement": "The 4 methods with dispersion agree on the sign, and span 0.94 eV, or 23% of r²SCAN+rVV10's value. RPBE, without dispersion, has the same sign as r²SCAN+rVV10."}, {"quantity": "energy of the whole removal from this site", "definition": "[the starting surface] + H₂ → [the surface without its Zn atom and 2 F] + ZnHF + HF", "eV": {"r²SCAN+rVV10": 4.28, "HSE06-D3(BJ)": 3.74, "rev-vdW-DF2": 3.31, "RPBE": 2.0, "ωB97M-V": 4.03}, "agreement": "The 4 methods with dispersion agree on the sign, and span 0.97 eV, or 23% of r²SCAN+rVV10's value. RPBE, without dispersion, has the same sign as r²SCAN+rVV10."}, {"quantity": "energy of the vacancy's healing", "definition": "[the surface without its Zn atom and 2 F] → [the surface without its Zn atom and 2 F, with its other metal atoms free to change sites]", "eV": {"HSE06-D3(BJ)": -0.65, "rev-vdW-DF2": -0.64, "RPBE": -0.57, "ωB97M-V": -0.68}}, {"quantity": "energy of the whole removal from the bulk crystal", "definition": "[one Zn atom's share of the bulk crystal] + H₂ → ZnHF + HF", "eV": {"r²SCAN+rVV10": 3.1, "HSE06-D3(BJ)": 2.73, "rev-vdW-DF2": 2.39, "RPBE": 1.45, "ωB97M-V": 2.9}, "agreement": "The 4 methods with dispersion agree on the sign, and span 0.71 eV, or 23% of r²SCAN+rVV10's value. RPBE, without dispersion, has the same sign as r²SCAN+rVV10."}, {"quantity": "energy to take up the last ligand from another reagent", "definition": "[the starting surface] + SiH₄ → [the surface with 1 H on its Zn atom and 1 F fewer] + SiH₃F", "eV": {"r²SCAN+rVV10": 0.22, "HSE06-D3(BJ)": 0.15, "rev-vdW-DF2": 0.06, "RPBE": -0.02, "ωB97M-V": 0.23}, "agreement": "The 4 methods with dispersion agree on the sign, and span 0.17 eV, or 77% of r²SCAN+rVV10's value."}, {"quantity": "energy of the whole removal from this site by that reagent", "definition": "[the starting surface] + SiH₄ → [the surface without its Zn atom and 2 F] + ZnHF + SiH₃F", "eV": {"r²SCAN+rVV10": 3.12, "HSE06-D3(BJ)": 2.74, "rev-vdW-DF2": 2.21, "RPBE": 1.03, "ωB97M-V": 2.93}, "agreement": "The 4 methods with dispersion agree on the sign, and span 0.91 eV, or 29% of r²SCAN+rVV10's value. RPBE, without dispersion, has the same sign as r²SCAN+rVV10."}], "notes": ["In the search for the surface with 1 H on its Zn atom and 1 F fewer, the learned potential met a form 1.56 eV below its own lowest, in which a ligand broke up or bonded to another atom than a metal's, and which DFT didn't calculate. That form was passed over, so the state may be metastable.", "With 1 H, 1 H lies under the surface, and no way there was calculated. So that state's energy isn't that of binding on top.", "The energies of leaving and removal are to the vacancy at the atom's own site. Adding the energy of healing gives them once its neighbours have moved."], "states": {"about": "All of these are r²SCAN+rVV10's, unless a key names another method. An atom's number is its place in the cell, and a bonded neighbour is any atom within about 1.3 times the sum of the covalent radii. A slab's gap and edges are those of the whole thin slab at its k-points, surface states and underside included, so they aren't the material's own. Where a molecule has no bound empty level, its LUMO is a state of its box. The dipole is the whole cell's, and is positive where its positive end is on top. Numbers differ from state to state. Positions are those of the reacting atom, its ligands and their bonded neighbours, or of the atoms around a vacancy, with the vacuum along +z.", "each": [{"state": "the starting surface", "formula": "Zn₄₈F₉₆", "bonded_neighbours_Å": {"Zn43": "F87 1.96, F100 2.00, F120 2.00, F97 2.00, F123 2.00"}, "bonds_that_tie_it_to_the_surface_Å": {"Zn43": [1.96, 2.0, 2.0, 2.0, 2.0]}, "bader_charges_e": {"Zn43": 1.52}, "gap_eV": {"r²SCAN+rVV10": 3.79, "HSE06-D3(BJ)": 5.55}, "band_edges_from_the_vacuum_eV": {"r²SCAN+rVV10": {"highest_filled": -8.34, "lowest_empty": -4.55}, "HSE06-D3(BJ)": {"highest_filled": -9.63, "lowest_empty": -4.08}}, "dipole_e_Å": -0.05, "positions_Å": "Zn43 9.98 6.24 13.81; F87 9.83 6.24 11.85; F97 11.22 4.68 13.87; F100 11.22 7.80 13.88; F120 8.77 4.68 14.12; F123 8.77 7.80 14.12"}, {"state": "the surface with 1 H on its Zn atom and 1 F fewer", "formula": "Zn₄₈HF₉₅", "other_starts_relaxed_by_dft_lie_higher_by_eV": [0.08], "bonded_neighbours_Å": {"Zn43": "H144 1.67, F122 2.02, F119 2.02, F96 2.03, F99 2.03"}, "bonds_that_tie_it_to_the_surface_Å": {"Zn43": [2.02, 2.02, 2.03, 2.03]}, "ligands'_bonds_to_metal_atoms_Å": ["H: H144–Zn15 1.89, H144–Zn17 1.88, H144–Zn43 1.67"], "rise_from_its_starting_place_Å": -0.41, "bader_charges_e": {"Zn43": 1.38, "H144": -0.46}, "gap_eV": {"r²SCAN+rVV10": 3.88, "HSE06-D3(BJ)": 5.64}, "band_edges_from_the_vacuum_eV": {"r²SCAN+rVV10": {"highest_filled": -8.38, "lowest_empty": -4.5}, "HSE06-D3(BJ)": {"highest_filled": -9.67, "lowest_empty": -4.03}}, "dipole_e_Å": -0.07, "positions_Å": "Zn15 9.93 4.73 10.61; Zn17 9.93 7.76 10.61; Zn43 9.95 6.24 13.40; F96 11.22 4.71 13.77; F99 11.22 7.78 13.77; F119 8.76 4.71 13.99; F122 8.76 7.77 13.99; H144 9.85 6.24 11.73"}, {"state": "H₂", "formula": "H₂", "bonded_neighbours_Å": {"H1": "H2 0.74"}, "bader_charges_e": {"H1": 0.0, "H2": 0.0}}, {"state": "HF", "formula": "HF", "bonded_neighbours_Å": {"H1": "F2 0.92"}, "bader_charges_e": {"H1": 0.72, "F2": -0.72}}, {"state": "the surface without its Zn atom and 2 F", "formula": "Zn₄₇F₉₄", "other_starts_relaxed_by_dft_lie_higher_by_eV": [0.1, 0.11], "bonded_neighbours_Å": {"F86": "Zn15 1.92, Zn17 1.93", "F96": "Zn42 1.90, Zn22 1.92", "F99": "Zn24 1.90, Zn43 1.91", "F119": "Zn42 1.91, Zn36 1.92", "Zn43": "F128 1.88, F99 1.91, F90 1.99, F124 2.08, F102 2.10", "Zn36": "F131 1.91, F119 1.92, F121 1.96, F118 2.06, F120 2.14", "Zn38": "F128 1.93, F132 1.93, F131 1.95, F123 2.15, F122 2.17, F121 2.22", "Zn22": "F127 1.92, F96 1.92, F97 1.97, F94 2.00, F95 2.18"}, "gap_eV": {"r²SCAN+rVV10": 3.79, "HSE06-D3(BJ)": 5.56}, "dipole_e_Å": 0.13, "positions_Å": "Zn22 13.20 4.50 13.74; Zn36 6.74 4.86 13.82; Zn38 6.72 7.88 14.09; Zn43 10.00 9.27 13.84; F86 9.79 6.23 11.87; F96 11.29 4.52 13.95; F99 11.41 7.98 13.91; F119 8.34 4.06 14.52"}, {"state": "ZnHF", "formula": "ZnHF", "bonded_neighbours_Å": {"Zn1": "H2 1.47, F3 1.73"}, "bader_charges_e": {"Zn1": 0.97, "H2": -0.25, "F3": -0.72}, "homo_lumo_gap_eV": {"r²SCAN+rVV10": 7.76, "HSE06-D3(BJ)": 8.49}, "positions_Å": "Zn1 7.95 7.89 7.98; H2 7.31 6.58 7.76; F3 8.71 9.42 8.24"}, {"state": "ZnF₂", "formula": "ZnF₂", "bonded_neighbours_Å": {"Zn1": "F3 1.71, F2 1.71"}, "bader_charges_e": {"Zn1": 1.36, "F3": -0.68}}, {"state": "the surface without its Zn atom and 2 F, with its other metal atoms free to change sites", "formula": "Zn₄₇F₉₄", "other_starts_relaxed_by_dft_lie_higher_by_eV": [0.11], "bonded_neighbours_Å": {"Zn38": "F122 1.93, F86 1.97, F96 2.01, F120 2.03, F131 2.03", "F86": "Zn38 1.97, Zn15 2.03, Zn17 2.03", "F96": "Zn42 1.98, Zn38 2.01, Zn22 2.12", "F120": "Zn24 2.03, Zn43 2.03, Zn38 2.03", "Zn43": "F122 1.93, F90 1.97, F101 2.01, F120 2.03, F123 2.03", "Zn42": "F82 1.96, F96 1.98, F115 2.00, F93 2.01, F131 2.02", "Zn24": "F128 1.94, F127 1.94, F120 2.03, F98 2.03, F99 2.14, F97 2.14", "Zn36": "F119 1.88, F130 1.91, F117 2.01, F118 2.07, F131 2.07"}, "gap_eV": {"r²SCAN+rVV10": 3.79, "HSE06-D3(BJ)": 5.55}, "dipole_e_Å": 0.3}, {"state": "SiH₄", "formula": "SiH₄", "bonded_neighbours_Å": {"Si1": "H2 1.48, H4 1.48, H3 1.48, H5 1.48"}, "bader_charges_e": {"Si1": 2.77}}, {"state": "SiH₃F", "formula": "SiH₃F", "bonded_neighbours_Å": {"Si1": "H3 1.48, H2 1.48, H4 1.48, F5 1.60"}, "bader_charges_e": {"Si1": 2.96, "H4": -0.7, "F5": -0.87}}]}, "run_times": ["r²SCAN+rVV10 relaxation in our DFT code, with the learned potential PET-MAD choosing the steps, 8 runs (141 to 144 atoms): 34 to 108 s each on 16 vCPUs (AMD EPYC, Intel Xeon).", "r²SCAN+rVV10 single point in our DFT code, with a search for lower electronic states, 8 runs (141 to 144 atoms): 64 to 183 s each on 16 vCPUs (AMD EPYC, Intel Xeon).", "search for low forms with the learned potential PET-MAD and D3(BJ), 4 runs (141 to 144 atoms): 1,872 to 4,785 s each on 16 vCPUs (AMD EPYC, Intel Xeon).", "search for low forms with the learned potential PET-MAD and D3(BJ), 2 runs (141 to 144 atoms): 1,988 to 2,667 s each on 32 vCPUs (AMD EPYC, Intel Xeon).", "rev-vdW-DF2 single point in our DFT code, with a search for lower electronic states, 4 runs (141 to 144 atoms): 45 to 161 s each on 16 vCPUs (AMD EPYC, Intel Xeon).", "RPBE single point in our DFT code, with a search for lower electronic states, 4 runs (141 to 144 atoms): 33 to 110 s each on 16 vCPUs (AMD EPYC, Intel Xeon).", "HSE06-D3(BJ) single point in our DFT code, with a search for lower electronic states, 2 runs (141 to 144 atoms): 16 to 18 s each on one H200.", "ωB97M-V single point in our DFT code, with a search for lower electronic states, 2 runs (141 to 144 atoms): 42 to 44 s each on one H200.", "HSE06-D3(BJ) single point in our DFT code, with a search for lower electronic states (144 atoms): 306 s on 16 vCPUs (AMD EPYC).", "ωB97M-V single point in our DFT code, with a search for lower electronic states (144 atoms): 1,420 s on 16 vCPUs (AMD EPYC).", "search for a molecule's low forms with the learned potential OrbMol-v2, 6 runs (2 to 5 atoms): 10 to 16 s each on 8 vCPUs (AMD EPYC, Intel Xeon).", "r²SCAN+rVV10 relaxation of a molecule in our DFT code, with the learned potential OrbMol-v2 choosing the steps, 6 runs (2 to 5 atoms): 10 to 37 s each on 16 vCPUs (AMD EPYC).", "r²SCAN+rVV10 single point of a molecule in our DFT code, with a search for lower electronic states, 6 runs (2 to 5 atoms): 30 to 86 s each on 8 vCPUs (AMD EPYC).", "rev-vdW-DF2 single point of a molecule in our DFT code, with a search for lower electronic states, 6 runs (2 to 5 atoms): 16 to 39 s each on 8 vCPUs (AMD EPYC).", "RPBE single point of a molecule in our DFT code, with a search for lower electronic states, 6 runs (2 to 5 atoms): 8 to 21 s each on 8 vCPUs (AMD EPYC).", "HSE06-D3(BJ) single point of a molecule in our DFT code, with a search for lower electronic states, 6 runs (2 to 5 atoms): 19 to 47 s each on 8 vCPUs (AMD EPYC).", "ωB97M-V single point of a molecule in our DFT code, with a search for lower electronic states, 6 runs (2 to 5 atoms): 60 to 215 s each on 8 vCPUs (AMD EPYC).", "ωB97M-V single point in our DFT code, with a search for lower electronic states (141 atoms): 42 s on one H100.", "HSE06-D3(BJ) single point in our DFT code, with a search for lower electronic states (141 atoms): 18 s on one H100.", "r²SCAN+rVV10 single point of the bulk crystal in our DFT code, with a search for lower electronic states (6 atoms): 3 s on 16 vCPUs (AMD EPYC).", "rev-vdW-DF2 single point of the bulk crystal in our DFT code, with a search for lower electronic states (6 atoms): 4 s on 16 vCPUs (AMD EPYC).", "RPBE single point of the bulk crystal in our DFT code, with a search for lower electronic states (6 atoms): 3 s on 16 vCPUs (AMD EPYC).", "HSE06-D3(BJ) single point of the bulk crystal in our DFT code, with a search for lower electronic states (6 atoms): 47 s on 16 vCPUs (AMD EPYC).", "ωB97M-V single point of the bulk crystal in our DFT code, with a search for lower electronic states (6 atoms): 15 s on one H200."]}